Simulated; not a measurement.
{"formula": "RuSe2Br6", "space_group": "C2/m", "property": "relaxed structure and formation energy", "method": {"name": "r²SCAN+rVV10", "program": "dft", "known_error": "On crystals of molecules or chains in our tests, it missed measured formation enthalpies by 0.07 eV per atom and volumes by 3% on average. Its competing phases and elements may have used any of our builds. Put on one zero, their energies agreed within 0.13 meV per atom in nine of ten, but about one magnetic run in fifty ended in another state."}, "notes": ["The hull is built from a list of measured and predicted phases of these elements, in the same method. Most of those were relaxed by a learned potential and then loosely by DFT, which in a few left the potential's cell as it was.", "In our tests the cohesive energies of 22 transition metals missed by 0.4 eV per atom on average, and a compound carries its elements' errors in proportion.", "A label such as Br1 counts that element's sites, in the structure's order.", "The formation energy is relative to hcp Ru, trigonal Se and solid Br₂.", "Our list of phases has no other structure of this formula, so none was compared.", "The gap of a halide in r²SCAN+rVV10 is typically 25 to 35% too narrow, by our tests."], "values": {"formation_energy_eV_per_atom": -0.23, "energy_above_hull_meV_per_atom": 47, "cohesive_energy_eV_per_atom": 2.56, "band_gap_eV": 1.12, "gap_is_direct": false, "least_direct_gap_eV": 1.44, "density_g_per_cm3": 4.8, "volume_Å3_per_atom": 28.38, "magnetic_order": "none", "dimensions_of_bonding": 1, "is_polar": false, "nearest_neighbours_Å": {"Se–Br": 2.36, "Ru–Se": 2.4, "Ru–Br": 2.56}, "neighbours": {"Ru": "2 Se at 2.40 Å and 4 Br at 2.56 Å [RuSe₂Br₄ octahedron, angles 82 to 98°]", "Se": "2 Br at 2.36 Å and 1 Ru at 2.40 Å", "Br1": "2 Ru at 2.56 Å (98° apart)", "Br2": "1 Se at 2.36 Å"}, "shortest_distances_of_other_pairs_Å": {"Ru–Ru": 3.86}, "lowest_mixture_of_other_formulas": [{"formula": "RuSe3Br8", "space_group": "P-1", "share_of_atoms": 0.842, "formation_energy_eV_per_atom": -0.25, "structure_is_by_analogy": true}, {"formula": "RuBr3", "space_group": "Pmmn", "share_of_atoms": 0.14, "formation_energy_eV_per_atom": -0.405, "structure_is_from": "the Materials Project"}, {"formula": "RuSe2", "space_group": "Pa-3", "share_of_atoms": 0.018, "formation_energy_eV_per_atom": -0.55, "structure_is_from": "the Materials Project"}], "energy_above_that_mixture_meV_per_atom": 47}, "structure": {"cell": {"a": 10.282, "b": 12.911, "c": 3.863, "beta": 95.01}, "sites": [["Ru", "2a", 0, 0, 0], ["Se", "4i", 0.2306, 0, 0.9485], ["Br", "4h", 0, 0.1307, 0.5], ["Br", "8j", 0.1644, 0.3588, 0.755]], "relaxed_in": "r²SCAN+rVV10", "before_relaxation": {"source": "a calculated one from the Alexandria database", "space_group": "P-1", "cell": {"a": 3.952, "b": 8.091, "c": 10.161, "alpha": 75.59, "beta": 80.57, "gamma": 89.81}, "sites": [["Ru", "1a", 0, 0, 0], ["Se", "2i", 0.0253, 0.7929, 0.2135], ["Br", "2i", 0.2375, 0.4773, 0.7761], ["Br", "2i", 0.3131, 0.1329, 0.5916], ["Br", "2i", 0.4643, 0.1545, 0.0831]]}}, "notes_on_the_results": {"notes": ["DFT reaches this structure both by itself and after a learned potential has taken the relaxation's first steps. No distortion of lower symmetry was looked for, except any that an order of spins or orbitals brings, so the crystal may be unstable against one.", "The crystal's relaxation began in space group P-1 with 9 atoms in the primitive cell, and ended within 0.03 Å of the higher symmetry of space group C2/m.", "Through its 4 Br, Ru shares edges with 2 Ru. That count leaves out Se.", "The strongest bonds, judged by their lengths, form chains, and the shortest contact between those is Br–Br at 3.49 Å.", "No moments survive from a start with parallel spins.", "The band gap is indirect, from the zone-boundary point k = (0, 1, 0.5) to the zone-boundary point k = (0, 0, 0.5). The least direct gap lies at a point near k = (0, 0.39, 0.5). Here k is in the reciprocal axes of the conventional cell."]}, "run_times": {"relaxation_and_ground_state": ["The learned potential PET-MAD, first guess at the structure, which DFT may not use (9 atoms): 11 s on 4 vCPUs (Intel Xeon).", "r²SCAN+rVV10 single point (9 atoms, 36 k-points, spin-polarised): 15 s on 4 vCPUs (Intel Xeon).", "r²SCAN+rVV10 single point (9 atoms, 36 k-points, spin-polarised): 9 s on 16 vCPUs (Intel Xeon).", "r²SCAN+rVV10 relaxation, 5 runs (9 atoms): from 8 s (24 k-points, 6 steps) to 14 s (36 k-points, 13 steps) on 16 vCPUs (Intel Xeon), summing to 53 s.", "r²SCAN+rVV10 single point with band energies, 3 runs (9 atoms, 48 k-points): from 9 s (bands at 142 k-points) to 13 s (bands at 66 k-points) on 16 vCPUs (Intel Xeon), summing to 31 s.", "Together these used 27 vCPU-minutes."]}}